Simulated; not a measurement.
{"film": "NbSi2", "face": "NbSi₂(10-12)", "precursor": "NbCp(CO)4", "co_reactants": ["SiH4", "H2"], "abbreviations": {"CpH": "cyclopentadiene, C5H6", "Cp": "cyclopentadienyl, C5H5"}, "about": "A calculated cycle of thermal atomic layer deposition (ALD), in growth on one face of the film itself, so it says nothing of nucleation on another material. Its values are calculated, and use a measurement only where they say so. The precursor and the process may never have been tried, and volatility wasn't calculated. * marks an adsorbed species, (g) a gas and (s) a solid. Formulas show which atoms are joined, and no multiple bonds.", "caveat": "In rev-vdW-DF2's tests of this slab with Cl, CO and an adatom, a finer k-mesh than the energies' moved an energy of adsorption by up to 0.006 eV (0.5%), a wider cell (where the site was the same) by 0.01 eV (1.0%), and more held layers by 0.03 eV (2.5%), where the percentages are of those energies' mean size.", "series": ["Thermal ALD on NbSi₂(10-12) with SiH4 and then H2, in which the metal's precursor changes", "Thermal ALD on NbSi₂(10-12) from NbCp(CO)4, in which the co-reactant changes", "Thermal ALD from NbCp(CO)4 and SiH4 and then H2, in which the film or its face changes"], "conditions": "NbCp(CO)4 at 10 Pa for 2 s, then SiH4 at 100 Pa for 10 s, then H2 at 100 Pa for 10 s, each followed by 5 s in vacuum.", "method": {"slab": "The slab was cut from the crystal at rev-vdW-DF2's lattice (a = 4.810, c = 6.607 Å), and is 7.6 Å thick, with its lowest 52% of atoms held and Si outermost. In rev-vdW-DF2 it had the lowest surface energy, by only 1 to 3%, of 24 endings of 6 low-index faces that aren't polar, each in its smallest cell, at chemical potentials midway between those of the film's equilibria with its two neighbouring solids.", "dft": "Plane-wave PAW DFT in our DFT code. Each adsorbed fragment and each step was calculated alone on a slab about 11 to 14 Å wide. Learned potentials proposed poses and paths, and rev-vdW-DF2 gave the structures and the adsorbates' harmonic vibrations. r²SCAN+rVV10, optB88-vdW and RPBE are single points on those. optB88-vdW is close kin to rev-vdW-DF2, so their agreement shows little. RPBE has no dispersion, and can leave a molecule unbound on those structures, which acts as a false barrier to its landing, so its kinetics means little for bulky precursors.", "network": "The steps were listed by rule: the loss of each ligand, the scissions of small fragments, chosen transfers of H and of ligands, and the ways to volatile products. A step outside that list may be faster. A metal complex or silane that any of our cycles doses is taken only in the pose in which it lands, even where a step makes it on the face. Some have a form that is lower by 0.2 to about 2 eV, so such a step can be far too slow. A larger ligand breaks down only by the one or two routes that a rough search with the learned potential PET-MAD found easiest, and takes H in one order. That choice matters: for one Ru precursor, adding other cycles' carbon fragments cut the growth 7 to 600 times, and the precursor's own deposition thousands of times.", "rates": "Harmonic transition-state theory, on the adsorbates' own modes less a saddle's lowest, with those under 50 cm⁻¹ raised to that, and ideal gases with their full entropy. There's no tunnelling, and equivalent paths count once. Diffusion and a molecule's landing in its adsorbed state are assumed to have no barrier. An atom joins or leaves a solid, with no barrier, as a bare adatom. On a flat face a lone one usually lies well above the solid, so the last ligand may leave more easily at a real step or island. A metal atom can also do so with one of the face's O, as at a kink, and in a further run with one halogen. Either can give etching, which may or may not be real. Where DFT's layers of a compound film's own elements, or of Al or Zn, gather into islands, atoms also pass straight between those and the solids, which can speed etching as well as growth, though a step's values are a lone adatom's. Other atoms first have to leave theirs.", "simulation": "Our own mean-field rate equations, with 15 sites a nm² and nothing fitted to measurements, ran from the clean face for up to 100 cycles. Residues can go on building up for thousands, so even a growth that isn't marked as still changing may later fall, or stop. By-products never return, one with a metal, Si or B but no C or H leaves no faster than its vapour pressure in that functional allows (where it isn't also a reactant, and the calculated solids and 100 Pa of O2 can make it up; RPBE's is often many powers of ten above the others', and can give false etching), and the face keeps its structure. In a cycle, residues stay on top and block the face, and a solid that their chemical potentials favour is only noted. The precursor was also run by itself, on the steps that all its cycles on this face share, and once more with its metal's carbides, nitrides, oxides and phosphides free to grow and one atomic layer of the film within reach. Any carbon of its own can also become graphite, with no barrier, in a third such run, and in no other. In those three its own O, and its N except on a nitride, are crowded as its other fragments are. No other solid has a surface of its own, so the model can miss the growth of an oxide that ends a real window. The cycles ended sooner only where they repeated exactly, or were very slow to integrate. Any others are marked as still changing if their deposit varied by over 5% plus 0.005 atoms a nm² in the last 30, unless they swing. A swing's mean can depend on the time steps. The metal and each calculated compound of the film's two elements can grow, with no barrier to nucleation or to mixing, though a bare metal atom reaches a compound only through its pure solid, and one atomic layer of the earlier film can react in each cycle, or in the whole of a reactant's run by itself. Many windows rest on that depth. Si or B that nothing takes up stays adsorbed, so its dose limits itself by assumption. Bare foreign adatoms that are under 1e-20 a site name no solid, unless the face also holds islands of them, or bare carbon chains.", "crowding": "A fragment's binding weakens as in DFT's layers of it, or of one with the same two or more atoms other than H, and steeply beyond the densest, which a small cell can make too sharp for a large ligand. Any other, and NH3, is raised by the layer's spreading pressure times its van der Waals footprint, and if it's volatile by at most its binding. Any attraction in DFT's layers is left out, unless single atoms gather into islands. A gas with a calculated vapour pressure counts as volatile above 1e-4 Pa, a sharp switch that can itself start or stop the growth. Only this cycle's own layers lend their curves, so another cycle on this face may crowd the same fragment differently. A molecule that may lie on top of the layer takes almost no room, so one that evaporates slowly can pile up past a layer. A metal complex's saddle is raised as its reactants are, and any other by the mean of its two sides. There are no hydrogen bonds between unlike species, so NH3 and H2O are hindered too much. In 5678 of our rev-vdW-DF2 calculations of a fragment or a saddle in a layer of another, made after this rule was chosen, the mean rise was 0.52 eV, and 0.80 eV by this rule, whose mean error was 0.50 eV (77% of the rises' mean size). 40% of those layers were of O, CO, Cl or F, and 75% on pure metals. A full layer can jam, since a step's products need their whole size in it, which can give a false lack of growth. Growth can be very sensitive to those sizes: making one residue 7% smaller cut one cycle's a hundredfold, and giving fragments that differ only in H their own sizes, in place of one, moved some onsets by over 200 K, in several functionals alike. The model also assumes that H crowds only H, that bare metal atoms crowd only each other, that a co-reactant's own O, N, halogen, Si, B, Al or Zn species crowd only each other (but for O beside a halide or oxide precursor), and that all the rest crowd each other. In DFT's layers those groups do crowd each other. The assumption stands in for a real layer's defects and for reactions on top of it, so the groups' amounts can add up to more than a real face holds. One further run has a single group. Where a layer was calculated in two cells, and its lone fragment binds more strongly in the wider one than in the narrower, that gain is left out, as is any smaller repulsion."}, "checks_against_measurements": ["This model missed our pass mark against published processes (70% of each outcome right, and temperatures within 50 K, better than guessing their median and 75% in order). So did an earlier version, whose cases guided its changes. It ran at its own doses, on flat faces, and is fitted to no case, but wasn't built blind to any. Growth counted, self-limited or not, at any temperature that the paper tried, unless one foreign solid stayed favoured. The figures are rev-vdW-DF2's. Its new cases are too few for a pass. Of 6 processes that grew the metal, it grew it in 3, but all of those are just old cases with one more dose. In 6 that grew an oxide or a nitride, it grew no metal, but nothing else either. For 7 precursors, its temperatures of decomposition were a mean 219 K from the published ones (42% of the absolute temperature; +162 K with its sign), or 120 K (23%; +40 K) if their carbon can become graphite, against 85 K for guessing their median. Many of the published ones are only upper bounds, and one is disputed. On the old cases, which are no test of the changes, it grew the metal in 19 of the 24 that did (RPBE in 4, and rev-vdW-DF2 in 2 if every adsorbate crowds every other), and wrongly in 3 of the 11 that didn't. It was off by 78 K (16%; +58 K) in 18 lowest reported temperatures of growth, against 47 K for guessing, and by 267 K (50%; +255 K) in 8 of decomposition, or 126 K (24%; +37 K) with graphite, against 86 K. Temperatures outside 50 to 650 °C count as those ends, and without graphite 9 of the 15 precursors didn't decompose below 650 °C. Most of the processes that grew the metal burn the ligands of Ru, Rh or Ir, and none confirms the model's growth from a chloride, or of a silicide or an aluminide.", "Against the tabulated enthalpies of 26 whole reactions of 12 precursors (halides, carbonyls and RuO₄), for each molecule of precursor, the mean absolute error was 1.57 eV (47% of the mean size) in rev-vdW-DF2, 1.59 (47%) in r²SCAN+rVV10, 1.94 (57%) in optB88-vdW and 1.76 (52%) in RPBE. Every one was too far uphill in every method, so the methods' spread doesn't show this error. VASP repeated three of them in all but RPBE, and was a further 0.05 to 0.36 eV uphill (2% to 13% of the error). In rev-vdW-DF2, 93 differences between them of over 0.3 eV (5.1 on average) were 15% off, and 95% had the right sign. So rev-vdW-DF2 missed our pass mark (0.5 eV and 15%). For 3 that burn two precursors' ligands, the mean absolute error was 5.53 eV (8.9% of the mean size) in rev-vdW-DF2, 4.46 (7.1%) in r²SCAN+rVV10, 5.67 (9.1%) in optB88-vdW and 4.88 (7.8%) in RPBE. So rev-vdW-DF2 missed our pass mark (the same).", "Against 15 barriers of small molecules on Ru, Rh, Ir and NiAl, derived from measurements (three are those of functionals that match molecular beams, one of them RPBE), the mean absolute error was 0.41 eV (46% of the mean size) in rev-vdW-DF2, 0.50 (55%) in r²SCAN+rVV10, 0.35 (39%) in optB88-vdW and 0.16 (18%) in RPBE. On average rev-vdW-DF2 put the 7 from the gas 0.56 eV (77%) too low, the 5 splittings on the surface 0.29 eV (31%) too low and the 3 recombinations 0.28 eV (22%) too high. In rev-vdW-DF2, 29 differences between them of over 0.2 eV (0.87 on average) were 58% off, and 86% had the right sign. So rev-vdW-DF2 missed our pass mark (0.2 eV and 25%, with differences under 50% off and 85% right in sign). RPBE met it. Trends between faces are barely tested. No measured case had a halogen, a precursor or a large ligand, or was on Mo or a silicide.", "Against 9 binding energies of H, O and small molecules on Ru, Rh and Ir, derived from measurements, the mean absolute error was 0.33 eV (29% of the mean size) in rev-vdW-DF2, 0.49 (43%) in r²SCAN+rVV10, 0.33 (29%) in optB88-vdW and 0.29 (25%) in RPBE. In rev-vdW-DF2, all of them were too strong. RPBE's error is mostly that of NH₃ and two alkanes, which it binds too weakly or not at all. In rev-vdW-DF2, 7 differences between them of over 0.2 eV (0.61 on average) were 25% off, and 100% had the right sign. So rev-vdW-DF2 missed our pass mark (0.2 eV and 25%, with differences under 50% off and 85% right in sign). Trends between faces are barely tested. No measured case had a halogen, a precursor or a large ligand, or was on Mo or a compound."], "this_network": {"fragments": 82, "steps": {"with a saddle": 110, "with no saddle on their lowest proposed path": 2, "with an estimated top": 2}, "layers": 16}, "how_steps_are_given": "Each functional's list is the reaction energy and the barrier (electronic, in eV), and log10 of the rate constant per second at 200, 300 and 400 °C. All are for the bare face, and count from reactants that lie apart, so crowding changes them. A rate is the constant times each reactant's coverage, and a landing's is for one site at its dose's pressure. The bonds and the prefactor are rev-vdW-DF2's, and the prefactor goes with the electronic barrier at 300 °C. The lists of fastest steps rank only scissions, chosen transfers and desorption, and not additions or most other reverse steps, which may be faster.", "cycle": {"simulation": "rev-vdW-DF2's at 625 °C", "outcome": "self-limited growth, with solid SiC favoured", "its last cycle's balance for each Nb atom, to two figures, without traces but with side reactions, which an endless supply of gas can make huge": "NbCp(CO)4(g) + 2 SiH4(g) → NbSi2(s) + 2.5 C2H2(g) + 4 CO(g) + 3.9 H2(g) + 0.051 CH3(g)", "route": "One closed route along that cycle's net flows, for one unit of NbSi2. Others run beside it, so its net reaction needn't be the balance. On balance this route takes up no H2.", "net": {"reaction": "NbCp(CO)4(g) + 2 SiH4(g) → NbSi2(s) + 5/2 C2H2(g) + 4 CO(g) + 4 H2(g)", "electronic energy, and free energy at 200, 300 and 400 °C with each gas at 1 bar, in eV": {"rev-vdW-DF2": [7.31, 1.82, 0.79, -0.24], "r²SCAN+rVV10": [7.77, 2.28, 1.25, 0.22], "optB88-vdW": [7.52, 2.03, 1.01, -0.03], "RPBE": [6.7, 1.21, 0.18, -0.85]}, "agreement": "The functionals agree on the sign at 300 °C, where they differ by up to 1.07 eV, or 133% of its mean size.", "by_other_methods": {"about": "Enthalpy at 298 K, partly from measurement. The gases and the solid's free atoms are in each method, in Gaussians, with rev-vdW-DF2's vibrations. The atoms condense by their elements' measured enthalpies of sublimation (CRC Handbook, 2000), and a compound forms from its elements in rev-vdW-DF2. It has no spin–orbit coupling, whose lowering of a heavy atom would put deposition further downhill. No rate or simulation uses it. Against the tabulated enthalpies of 12 reductions of gaseous halides and oxides by H₂, the mean absolute error was 0.46 eV (20% of the mean size) in ωB97M-V, 0.55 (23%) in ωB97M(2) and 0.35 (15%) in CCSD(T). So ωB97M-V missed our pass mark (0.5 eV and 15%). On the 26 reactions by which the slabs' methods were checked, the mean absolute error was 0.72 eV (21% of the mean size) in ωB97M-V, 0.85 (25%) in ωB97M(2) and 0.32 (9.4%) in CCSD(T). On the 3 that burn ligands, the mean absolute error was 1.68 eV (2.7% of the mean size) in ωB97M-V, 1.68 (2.7%) in ωB97M(2) and 0.32 (2.1%) in CCSD(T) (on the 1 that gave a value). No scored case had Rh or Ir.", "enthalpy_at_25_°C_eV": {"CCSD(T)": 4.73, "ωB97M-V": 4.68, "ωB97M(2)": 5.25}}}, "doses": [{"dose": "NbCp(CO)4", "sum": "NbCp(CO)4(g) → Nb(cyclo[CCHCHCHCH])* + 4 CO(g) + 1/2 H2(g)", "steps": [{"step": "NbCp(CO)4(g) → NbCp(CO)4*", "rev-vdW-DF2": [-1.59, 0.0, 3.7, 3.6, 3.6], "r²SCAN+rVV10": [-1.74, 0.0, 3.7, 3.6, 3.6], "optB88-vdW": [-1.5, 0.0, 3.7, 3.6, 3.6], "RPBE": [0.58, 0.58, -9.5, -8.3, -7.4]}, {"step": "NbCp(CO)4* → NbCp(CO)3* + CO*", "rev-vdW-DF2": [-1.4, 0.34, 9.6, 10.2, 10.7], "r²SCAN+rVV10": [-1.46, 0.41, 8.8, 9.6, 10.1], "optB88-vdW": [-1.44, 0.34, 9.7, 10.3, 10.7], "RPBE": [-1.5, 0.34, 9.6, 10.2, 10.7], "bonds_at_the_saddle": "Nb–C 2.87 Å", "log10_prefactor": 13.2}, {"step": "NbCp(CO)3* → NbCp(CO)2* + CO*", "rev-vdW-DF2": [-0.62, 0.45, 8.9, 9.7, 10.2], "r²SCAN+rVV10": [-0.75, 0.46, 8.8, 9.6, 10.2], "optB88-vdW": [-0.55, 0.5, 8.3, 9.2, 9.8], "RPBE": [-0.55, 0.32, 10.3, 10.8, 11.2], "bonds_at_the_saddle": "Nb–O 3.18 Å", "log10_prefactor": 13.6}, {"step": "NbCp(CO)2* → NbCp(CO)* + CO*", "rev-vdW-DF2": [-0.51, 0.34, 9.1, 9.8, 10.2], "r²SCAN+rVV10": [-0.44, 0.44, 8.1, 8.9, 9.5], "optB88-vdW": [-0.52, 0.43, 8.1, 9.0, 9.5], "RPBE": [-0.46, 0.51, 7.4, 8.3, 9.0], "bonds_at_the_saddle": "Nb–C 2.37 Å", "log10_prefactor": 12.8}, {"step": "NbCp(CO)* → Nb(Cp)* + CO*", "note": "Its lowest proposed path had no saddle. Any further barrier is the height of a pose on that path over the lowest one.", "rev-vdW-DF2": [-0.18, 0.31, 10.2, 10.8, 11.3], "r²SCAN+rVV10": [-0.2, 0.31, 10.3, 10.9, 11.3], "optB88-vdW": [-0.08, 0.36, 9.7, 10.4, 10.9], "RPBE": [-0.82, 0.0, 13.0, 13.1, 13.1], "log10_prefactor": 13.6}, {"step": "Nb(Cp)* → Nb(cyclo[CCHCHCHCH])* + H*", "rev-vdW-DF2": [0.16, 1.55, -2.4, 0.1, 2.0], "r²SCAN+rVV10": [0.12, 1.67, -3.8, -1.0, 1.0], "optB88-vdW": [0.2, 1.66, -3.7, -0.9, 1.1], "RPBE": [0.36, 1.77, -4.8, -1.8, 0.3], "bonds_at_the_saddle": "C–H 1.71 Å", "log10_prefactor": 13.8}, {"step": "CO* → CO(g)", "times": "4", "rev-vdW-DF2": [1.41, 1.41, 1.3, 3.7, 5.4], "r²SCAN+rVV10": [1.46, 1.46, 0.8, 3.3, 5.1], "optB88-vdW": [1.37, 1.37, 1.7, 4.1, 5.8], "RPBE": [1.02, 1.02, 5.4, 7.2, 8.4], "log10_prefactor": 16.2}, {"step": "2 H* → H2*", "times": "1/2", "note": "Its top is the highest of several saddles.", "rev-vdW-DF2": [0.68, 1.35, -0.7, 1.9, 3.7], "r²SCAN+rVV10": [0.78, 1.51, -2.5, 0.4, 2.5], "optB88-vdW": [0.68, 1.31, -0.3, 2.2, 4.0], "RPBE": [0.61, 1.27, 0.1, 2.6, 4.3], "bonds_at_the_saddle": "H–H 0.77 Å", "log10_prefactor": 13.7}, {"step": "H2* → H2(g)", "times": "1/2", "rev-vdW-DF2": [0.23, 0.23, 13.0, 13.1, 13.1], "r²SCAN+rVV10": [0.3, 0.3, 12.4, 12.8, 13.1], "optB88-vdW": [0.16, 0.16, 13.0, 13.1, 13.1], "RPBE": [0.02, 0.02, 13.0, 13.1, 13.1], "log10_prefactor": 15.1}]}, {"dose": "SiH4", "sum": "2 SiH4(g) → 4 H2(g) + 2 Si*", "steps": [{"step": "SiH4(g) → SiH4*", "times": "2", "rev-vdW-DF2": [-0.85, 0.0, 5.2, 5.1, 5.1], "r²SCAN+rVV10": [-0.91, 0.0, 5.2, 5.1, 5.1], "optB88-vdW": [-0.69, 0.0, 5.2, 5.1, 5.1], "RPBE": [-0.22, 0.0, 4.1, 3.8, 3.6]}, {"step": "SiH4* → SiH3* + H*", "times": "2", "rev-vdW-DF2": [-0.51, 0.03, 13.0, 13.1, 13.1], "r²SCAN+rVV10": [-0.61, 0.04, 13.0, 13.1, 13.1], "optB88-vdW": [-0.59, 0.05, 13.0, 13.0, 13.1], "RPBE": [-0.5, 0.04, 13.0, 13.1, 13.1], "bonds_at_the_saddle": "Si–H 1.98 Å", "log10_prefactor": 13.3}, {"step": "SiH3* → SiH2* + H*", "times": "2", "rev-vdW-DF2": [-0.4, 0.15, 12.4, 12.5, 12.6], "r²SCAN+rVV10": [-0.42, 0.2, 11.9, 12.1, 12.3], "optB88-vdW": [-0.23, 0.34, 10.4, 10.9, 11.2], "RPBE": [-0.38, 0.17, 12.2, 12.3, 12.5], "bonds_at_the_saddle": "Si–H 2.27 Å", "log10_prefactor": 13.9}, {"step": "SiH2* → SiH* + H*", "times": "2", "rev-vdW-DF2": [-0.38, 0.03, 13.0, 13.1, 13.1], "r²SCAN+rVV10": [-0.47, 0.01, 13.0, 13.1, 13.1], "optB88-vdW": [-0.39, 0.04, 13.0, 13.1, 13.1], "RPBE": [-0.31, 0.08, 12.7, 12.8, 12.8], "bonds_at_the_saddle": "Si–H 1.97 Å", "log10_prefactor": 13.3}, {"step": "SiH* → Si* + H*", "times": "2", "rev-vdW-DF2": [0.01, 0.75, 6.1, 7.4, 8.3], "r²SCAN+rVV10": [0.0, 0.91, 4.4, 6.0, 7.1], "optB88-vdW": [-0.05, 0.79, 5.7, 7.1, 8.1], "RPBE": [0.01, 0.77, 5.9, 7.2, 8.2], "bonds_at_the_saddle": "Si–H 1.95 Å", "log10_prefactor": 14.0}, {"step": "2 H* → H2*", "times": "4", "values": "as above"}, {"step": "H2* → H2(g)", "times": "4", "values": "as above"}]}, {"dose": "H2", "sum": "Nb(cyclo[CCHCHCHCH])* + 1/2 H2(g) + 2 Si* → NbSi2(s) + 5/2 C2H2(g)", "steps": [{"step": "Nb(cyclo[CCHCHCHCH])* → Nb* + cyclo[CCHCHCHCH]*", "note": "Its top is the highest of several saddles.", "rev-vdW-DF2": [1.46, 2.76, -15.9, -10.8, -7.2], "r²SCAN+rVV10": [1.2, 2.89, -17.2, -11.9, -8.2], "optB88-vdW": [1.45, 2.73, -15.5, -10.5, -7.0], "RPBE": [1.72, 2.91, -17.4, -12.1, -8.3], "bonds_at_the_saddle": "Nb–C 3.70 Å", "log10_prefactor": 13.5}, {"step": "cyclo[CCHCHCHCH]* → cyclo[CCCHCHCH]* + H*", "rev-vdW-DF2": [-0.41, 1.01, 4.5, 6.0, 7.1], "r²SCAN+rVV10": [-0.51, 1.19, 2.6, 4.5, 5.8], "optB88-vdW": [-0.38, 1.08, 3.8, 5.5, 6.6], "RPBE": [-0.28, 1.09, 3.7, 5.3, 6.6], "bonds_at_the_saddle": "C–H 1.56 Å", "log10_prefactor": 15.0}, {"step": "cyclo[CCCHCHCH]* → CHCHCHCC*", "rev-vdW-DF2": [-0.07, 1.82, -4.8, -1.5, 0.8], "r²SCAN+rVV10": [0.08, 2.07, -7.4, -3.7, -1.0], "optB88-vdW": [-0.06, 1.74, -3.9, -0.8, 1.4], "RPBE": [0.18, 1.68, -3.2, -0.2, 1.9], "bonds_at_the_saddle": "C–C 2.32 Å", "log10_prefactor": 14.5}, {"step": "CHCHCHCC* → CHCC* + C2H2*", "rev-vdW-DF2": [0.37, 1.68, -3.7, -0.7, 1.5], "r²SCAN+rVV10": [0.25, 1.77, -4.7, -1.5, 0.8], "optB88-vdW": [0.29, 1.68, -3.8, -0.7, 1.4], "RPBE": [0.23, 1.63, -3.1, -0.2, 1.9], "bonds_at_the_saddle": "C–C 2.24 Å", "log10_prefactor": 14.1}, {"step": "CHCC* → C2* + CH*", "rev-vdW-DF2": [0.43, 1.38, -1.5, 1.0, 2.7], "r²SCAN+rVV10": [0.39, 1.42, -2.0, 0.6, 2.4], "optB88-vdW": [0.46, 1.39, -1.7, 0.8, 2.6], "RPBE": [0.4, 1.39, -1.7, 0.8, 2.6], "bonds_at_the_saddle": "C–C 2.00 Å", "log10_prefactor": 13.1}, {"step": "H2(g) → H2*", "times": "1/2", "rev-vdW-DF2": [-0.23, 0.0, 5.5, 5.3, 5.2], "r²SCAN+rVV10": [-0.3, 0.0, 5.8, 5.7, 5.7], "optB88-vdW": [-0.16, 0.0, 4.9, 4.8, 4.7], "RPBE": [-0.02, 0.0, 3.3, 3.5, 3.6]}, {"step": "H2* → 2 H*", "times": "1/2", "note": "Its top is the highest of several saddles.", "rev-vdW-DF2": [-0.68, 0.67, 6.6, 7.8, 8.7], "r²SCAN+rVV10": [-0.78, 0.73, 6.0, 7.3, 8.3], "optB88-vdW": [-0.68, 0.63, 7.0, 8.2, 9.1], "RPBE": [-0.61, 0.65, 6.8, 8.0, 8.9], "bonds_at_the_saddle": "H–H 0.77 Å", "log10_prefactor": 13.7}, {"step": "C2* + H* → CHC*", "rev-vdW-DF2": [-0.69, 0.95, 3.2, 4.9, 6.1], "r²SCAN+rVV10": [-0.72, 1.06, 2.0, 3.9, 5.2], "optB88-vdW": [-0.74, 0.93, 3.4, 5.0, 6.2], "RPBE": [-0.78, 0.94, 3.3, 4.9, 6.1], "bonds_at_the_saddle": "C–H 1.58 Å", "log10_prefactor": 13.2}, {"step": "CHC* + H* → C2H2*", "rev-vdW-DF2": [0.17, 1.05, 2.4, 4.3, 5.7], "r²SCAN+rVV10": [0.12, 1.21, 0.8, 3.0, 4.5], "optB88-vdW": [0.15, 1.13, 1.6, 3.7, 5.1], "RPBE": [-0.01, 1.07, 2.2, 4.2, 5.5], "bonds_at_the_saddle": "C–H 1.50 Å", "log10_prefactor": 13.6}, {"step": "2 CH* → C2H2*", "times": "1/2", "rev-vdW-DF2": [0.37, 1.13, 1.4, 3.5, 5.0], "r²SCAN+rVV10": [0.37, 1.32, -0.6, 1.9, 3.6], "optB88-vdW": [0.4, 1.22, 0.5, 2.7, 4.3], "RPBE": [0.22, 1.16, 1.1, 3.3, 4.8], "bonds_at_the_saddle": "C–C 1.82 Å", "log10_prefactor": 13.4}, {"step": "C2H2* → C2H2(g)", "times": "5/2", "rev-vdW-DF2": [2.67, 2.67, -10.6, -5.8, -2.4], "r²SCAN+rVV10": [2.96, 2.96, -13.6, -8.3, -4.5], "optB88-vdW": [2.61, 2.61, -9.9, -5.2, -1.9], "RPBE": [2.07, 2.07, -4.2, -0.5, 2.1], "log10_prefactor": 17.8}, {"step": "Nb* → Nb(s)", "reaction_energy_eV": {"rev-vdW-DF2": -0.3, "r²SCAN+rVV10": 0.05, "optB88-vdW": -0.34, "RPBE": -0.16}}, {"step": "1/2 Nb(s) + Si* → 1/2 NbSi2(s)", "times": "2", "reaction_energy_eV": {"rev-vdW-DF2": -0.68, "r²SCAN+rVV10": -0.78, "optB88-vdW": -0.56, "RPBE": -0.66}}]}]}, "competing_reactions": {"fastest_steps_of_each_reactant_and_ligand": {"NbCp(CO)4*": [{"step": "NbCp(CO)4* → NbCp(CO)3* + CO*", "values": "as above"}, {"step": "NbCp(CO)4* → NbCp(CO)4(g)", "rev-vdW-DF2": [1.59, 1.59, 3.0, 5.9, 7.9], "r²SCAN+rVV10": [1.74, 1.74, 1.4, 4.6, 6.8], "optB88-vdW": [1.5, 1.5, 4.0, 6.7, 8.6], "RPBE": [-0.58, 0.0, 13.0, 13.1, 13.1], "log10_prefactor": 19.9}, {"step": "NbCp(CO)4* → Nb(cyclo[CCHCHCHCH])(CO)4* + H*", "note": "Its top isn't a converged saddle, but is held where a learned potential's was.", "rev-vdW-DF2": [-0.29, 0.8, 4.7, 5.9, 6.7], "r²SCAN+rVV10": [-0.35, 0.93, 3.4, 4.8, 5.8], "optB88-vdW": [-0.32, 0.9, 3.6, 5.0, 6.0], "RPBE": [0.15, 1.2, 0.5, 2.4, 3.8], "log10_prefactor": 13.0}], "SiH4*": [{"step": "SiH4* → SiH3* + H*", "values": "as above"}, {"step": "SiH4* → SiH4(g)", "rev-vdW-DF2": [0.85, 0.85, 7.3, 8.8, 9.9], "r²SCAN+rVV10": [0.91, 0.91, 6.7, 8.3, 9.4], "optB88-vdW": [0.69, 0.69, 9.1, 10.3, 11.1], "RPBE": [0.22, 0.22, 13.0, 13.1, 13.1], "log10_prefactor": 16.3}], "H2*": [{"step": "H2* → H2(g)", "values": "as above"}, {"step": "H2* → 2 H*", "values": "as above"}], "(Cp)*": [{"step": "(Cp)* → cyclo[CCHCHCHCH]* + H*", "rev-vdW-DF2": [-0.51, 0.97, 4.5, 6.1, 7.2], "r²SCAN+rVV10": [-0.63, 1.01, 4.1, 5.7, 6.9], "optB88-vdW": [-0.46, 0.99, 4.3, 5.9, 7.1], "RPBE": [-0.25, 0.86, 5.7, 7.1, 8.1], "bonds_at_the_saddle": "C–H 1.53 Å", "log10_prefactor": 14.6}, {"step": "(Cp)* → CHCHCHCHCH*", "rev-vdW-DF2": [-0.32, 1.23, 0.1, 2.3, 3.8], "r²SCAN+rVV10": [-0.26, 1.27, -0.3, 1.9, 3.5], "optB88-vdW": [-0.27, 1.32, -0.9, 1.5, 3.1], "RPBE": [0.07, 1.54, -3.2, -0.4, 1.5], "bonds_at_the_saddle": "C–C 2.03 Å", "log10_prefactor": 13.1}], "CO*": [{"step": "CO* → CO(g)", "values": "as above"}, {"step": "CO* → C* + O*", "rev-vdW-DF2": [-1.03, 1.04, 1.1, 2.9, 4.2], "r²SCAN+rVV10": [-1.07, 1.14, 0.1, 2.1, 3.5], "optB88-vdW": [-1.15, 1.02, 1.3, 3.1, 4.4], "RPBE": [-0.53, 1.43, -3.0, -0.5, 1.3], "bonds_at_the_saddle": "C–O 1.76 Å", "log10_prefactor": 12.1}]}, "the_precursor_alone": {"about": "One dose and purge of the precursor on the clean face at 400 °C, in rev-vdW-DF2's simulation.", "gases_given_off_less_taken_up_per_nm2": {"CO(g)": 10, "NbCp(CO)4(g)": -2.6, "H2(g)": 1.3}, "left_on_each_nm2": {"Nb(cyclo[CCHCHCHCH])*": 2.6, "Si*": 2.0, "O*": 0.053}, "one_of_its_routes": "NbCp(CO)4(g) → Nb(cyclo[CCHCHCHCH])* + 4 CO(g) + 1/2 H2(g)", "steps": [{"step": "NbCp(CO)4(g) → NbCp(CO)4*", "values": "as above"}, {"step": "NbCp(CO)4* → NbCp(CO)3* + CO*", "values": "as above"}, {"step": "NbCp(CO)3* → NbCp(CO)2* + CO*", "values": "as above"}, {"step": "NbCp(CO)2* → NbCp(CO)* + CO*", "values": "as above"}, {"step": "NbCp(CO)* → Nb(Cp)* + CO*", "values": "as above"}, {"step": "Nb(Cp)* → Nb(cyclo[CCHCHCHCH])* + H*", "values": "as above"}, {"step": "CO* → CO(g)", "times": "4", "values": "as above"}, {"step": "2 H* → H2*", "times": "1/2", "values": "as above"}, {"step": "H2* → H2(g)", "times": "1/2", "values": "as above"}]}, "by_thermodynamics": {"about": "Each reactant's most favourable overall reaction by itself or with the film, whatever its rate, among the calculated solids and this network's gases, by rev-vdW-DF2's free energy at 300 °C.", "NbCp(CO)4": {"reaction": "10/3 NbSi2(s) + NbCp(CO)4(g) → 2 SiO2(s) + 13/3 NbC(s) + 14/3 SiC(s) + 5/2 H2(g)", "electronic energy, and free energy at 200, 300 and 400 °C with each gas at 1 bar, in eV": {"rev-vdW-DF2": [-14.26, -14.57, -14.5, -14.44], "r²SCAN+rVV10": [-15.83, -16.14, -16.07, -16.01], "optB88-vdW": [-15.47, -15.78, -15.72, -15.66], "RPBE": [-9.49, -9.8, -9.73, -9.67]}, "agreement": "The functionals agree on the sign at 300 °C, where they differ by up to 6.34 eV, or 45% of its mean size."}, "SiH4": {"reaction": "SiH4(g) → Si(s) + 2 H2(g)", "electronic energy, and free energy at 200, 300 and 400 °C with each gas at 1 bar, in eV": {"rev-vdW-DF2": [-0.24, -0.74, -0.84, -0.94], "r²SCAN+rVV10": [-0.18, -0.69, -0.78, -0.88], "optB88-vdW": [-0.2, -0.7, -0.8, -0.9], "RPBE": [0.0, -0.51, -0.6, -0.7]}, "agreement": "The functionals agree on the sign at 300 °C, where they differ by up to 0.24 eV, or 32% of its mean size."}, "H2": "none"}, "decomposition_in_the_gas": {"method": "Single points in Gaussian bases in our DFT code, on PBE0-D3(BJ) structures, for the single steps that a search with the learned potential OrbMol-v2 found likeliest. Saddles have transition-state theory's rates, and bonds that break without one a ceiling, from rejoining at every collision. The rates are for 10 Pa of the vapour in 100 Pa of N2, and are forward ones alone, so less is lost where the products rejoin. Surfaces, chains and routes of several steps aren't counted, and can be far faster. Against 5 measured rates of silanes' and aluminium alkyls' eliminations at high pressure, the rates were off by a mean factor of 18.1 in ωB97M-V, 19.8 in PBE0-D3(BJ) and 86.0 in r²SCAN-D4. As free-energy barriers, in ωB97M-V, 8 differences between them of over 0.2 eV (0.68 on average) were 29% off, and 100% had the right sign. So ωB97M-V missed our pass mark (tenfold, with differences under 50% off and 85% right in sign). No transition metal's rate was checked, nor the slowing at low pressure. These rates aren't in the simulation.", "NbCp(CO)4": {"fastest_at_400_°C": "NbCp(CO)4 → NbCp(CO)3 + CO", "doubts": ["Some of these results are doubtful; see the notes after them."], "log10 of a ceiling on the calculated channels' forward rate per second at 200, 300 and 400 °C": {"ωB97M-V": [1.4, 4.4, 5.9], "PBE0-D3(BJ)": [-3.1, 0.7, 3.5], "r²SCAN-D4": [-4.2, -0.1, 2.7], "ωB97M(2)": [-2.1, 1.6, 4.2], "CCSD(T)": [-1.4, 2.2, 4.6]}, "notes_on_the_results": {"doubts": ["The fastest channel, NbCp(CO)4 → NbCp(CO)3 + CO, needs a change of spin, so its real rate may be lower by many powers of ten.", "ωB97M-V's energy of NbCp(CO)4 → NbCp(CO)3 + CO is 26 kJ/mol below CCSD(T)'s 198 (both electronic), so the main value is unsure."]}}, "SiH4": {"fastest_at_400_°C": "SiH4 → SiH2 + H2", "doubts": ["This molecule is one of the check's. At 837 °C and high pressure, ωB97M-V's rate for single molecules is 7.4 times too slow."], "log10 of the calculated channels' forward rate per second at 200, 300 and 400 °C": {"ωB97M-V": [-13.9, -9.4, -6.3], "PBE0-D3(BJ)": [-14.8, -10.2, -6.9], "r²SCAN-D4": [-15.2, -10.5, -7.2], "ωB97M(2)": [-14.9, -10.2, -7.0], "CCSD(T)": [-14.4, -9.8, -6.7]}}, "H2": {"fastest_at_400_°C": "H2 → 2 H", "log10 of a ceiling on the calculated channels' forward rate per second at 200, 300 and 400 °C": {"ωB97M-V": [-39.8, -31.6, -25.8], "PBE0-D3(BJ)": [-38.0, -30.1, -24.5], "r²SCAN-D4": [-39.4, -31.3, -25.6], "ωB97M(2)": [-39.8, -31.6, -25.8], "CCSD(T)": [-40.2, -31.9, -26.1]}}}}, "simulated_growth": {"about": "Simulated every 25 °C. Growth is the metal's atoms a nm² in the last cycle, and counts from 0.15. It's unlimited, as in chemical vapour deposition, if it's over 30 or if a dose of the precursor by itself still deposits over a quarter as much after 200 to 1,900 s of it, on the shared steps, which lack any traps or routes that this cycle's add. That deposit may then still be changing, by tenfold or more. What one reactant deposits otherwise is named at about that share, and etching is a net loss of the metal. Such rates assume an endless supply of gas. Self-limited growth needn't be saturated, since the cycle may clear the residues that stop a reactant by itself. A window is where growth is self-limited, the metal's share of the deposit is within 9 at.% of the film's, the precursor doesn't go on depositing with its residues, and no foreign solid is named. One is named only if it's favoured at the end of every dose (in unlimited growth, of the precursor's), among the elements and the incomplete set of compounds, nearly all binary, that were calculated. The face also has to hold over one atom a nm² of each of its foreign elements, even if only in whole ligands, so a solid may be favoured within a window too. Of several, the one that gains most for each of its atoms is named, though another may be more stable. All four functionals put every checked deposition from a halide, a carbonyl or RuO4 too far uphill, by about half of its enthalpy's mean size, so a lack of growth, or etching, may be false even where they agree.", "doubt": "The precursor's carbon has no sink in the model's main runs, so any that stays shuts the face, and limits the growth by assumption. A lack of deposition by the precursor alone, or a window's upper end, is therefore no sign that it's stable. In the other limit, if its carbon can also become graphite with no barrier, which may be too easy, the precursor alone first goes on depositing at 650 °C in rev-vdW-DF2. Only bare C atoms and chains become graphite, so any other fragments can jam the face, and delay that by over 100 K. Near or below the simulated amounts of Nb(Cp)* and Si*, DFT's layers rebuild the face or react, so their saturation is unsure, and a real face may go on reacting.", "rev-vdW-DF2": {"outcomes": {"50 to 600 °C": "no growth of NbSi2, with solid SiC favoured", "625 to 650 °C": "self-limited growth, with solid SiC favoured"}, "°C": [100, 150, 200, 250, 300, 350, 400], "Nb in a cycle": [0, 0, 0, 0, 0, 0, 0], "Si in a cycle": [0, 0, 0, 0, 0, 0, 0], "Nb from the precursor alone, with no sink for its carbon": [0, 0, 0, 0, 0, 0, 0], "Nb from the precursor alone, if its residues can form solids, and its carbon graphite, with no barrier": [0, 0, 0, 0, 0, 0, 0], "C left in broken ligands by its first dose": [0, 0.0062, 0.33, 5.2, 12, 13, 13], "at_400_°C_where_the_cycles_give_no_growth": {"left_on_each_nm2": {"Si*": 16, "Nb(cyclo[CCHCHCHCH])*": 2.7, "O*": 0.053}, "most_limiting_step": "The face is still slowly filling with C, of which the doses remove less than they bring."}}, "r²SCAN+rVV10": {"outcomes": {"50 to 125 °C": "no growth of NbSi2, with solid SiC favoured", "150 to 200 °C": "no growth of NbSi2", "225 to 625 °C": "no growth of NbSi2, with solid SiC favoured", "650 °C": "self-limited growth, with solid SiC favoured"}, "°C": [100, 150, 200, 250, 300, 350, 400], "Nb in a cycle": [0, 0, 0, 0, 0, 0, 0], "Si in a cycle": [0, 0, 0, 0, 0, 0, 0], "Nb from the precursor alone, with no sink for its carbon": [0, 0, 0, 0, 0, 0, 0], "Nb from the precursor alone, if its residues can form solids, and its carbon graphite, with no barrier": [0, 0, 0, 0, 0, 0, 0], "C left in broken ligands by its first dose": [0, 0, 0.016, 0.53, 6.1, 12, 13], "at_400_°C_where_the_cycles_give_no_growth": {"left_on_each_nm2": {"Si*": 16, "Nb(cyclo[CCHCHCHCH])*": 2.6}, "most_limiting_step": "The face is still slowly filling with C, of which the doses remove less than they bring."}}, "optB88-vdW": {"outcomes": {"50 to 600 °C": "no growth of NbSi2, with solid SiC favoured", "625 to 650 °C": "self-limited growth, with solid SiC favoured"}, "°C": [100, 150, 200, 250, 300, 350, 400], "Nb in a cycle": [0, 0, 0, 0, 0, 0, 0], "Si in a cycle": [0, 0, 0, 0, 0, 0, 0], "Nb from the precursor alone, with no sink for its carbon": [0, 0, 0, 0, 0, 0, 0], "Nb from the precursor alone, if its residues can form solids, and its carbon graphite, with no barrier": [0, 0, 0, 0, 0, 0, 0], "C left in broken ligands by its first dose": [0, 0, 0.02, 0.65, 7.2, 13, 13], "at_400_°C_where_the_cycles_give_no_growth": {"left_on_each_nm2": {"Si*": 16, "Nb(cyclo[CCHCHCHCH])*": 2.6, "O*": 0.066}, "most_limiting_step": "The face is still slowly filling with C, of which the doses remove less than they bring."}}, "RPBE": {"outcomes": {"50 to 650 °C": "no growth of NbSi2"}, "°C": [100, 150, 200, 250, 300, 350, 400], "Nb in a cycle": [0, 0, 0, 0, 0, 0, 0], "Si in a cycle": [0, 0, 0, 0, 0, 0, 0], "Nb from the precursor alone, with no sink for its carbon": [0, 0, 0, 0, 0, 0, 0], "Nb from the precursor alone, if its residues can form solids, and its carbon graphite, with no barrier": [0, 0, 0, 0, 0, 0, 0], "C left in broken ligands by its first dose": [0, 0, 0, 0, 0, 0, 0], "at_400_°C_where_the_cycles_give_no_growth": {"left_on_each_nm2": {"Si*": 16}}}, "rev-vdW-DF2, if every adsorbate crowds every other": {"50 to 125 °C": "no growth of NbSi2, with solid SiC favoured", "150 to 200 °C": "no growth of NbSi2", "225 to 575 °C": "no growth of NbSi2, with solid SiC favoured", "600 to 650 °C": "no growth of NbSi2"}}, "one_simulated_cycle": {"about": "Cycle 48 of rev-vdW-DF2's simulation at 625 °C, on each nm². Only the largest amounts are given.", "doses": [{"dose": "NbCp(CO)4", "gases_given_off_less_taken_up": {"CO(g)": 0.9, "NbCp(CO)4(g)": -0.22, "H2(g)": 0.2}, "left_after_its_purge": {"Si*": 16, "CCC*": 3.6, "Nb(cyclo[CCHCHCHCH])*": 0.83}, "change_in_solids": {"NbSi2(s)": 0.049}}, {"dose": "SiH4", "gases_given_off_less_taken_up": {"H2(g)": 1.1, "SiH4(g)": -0.45}, "left_after_its_purge": {"Si*": 16, "CCC*": 3.7, "Nb(cyclo[CCHCHCHCH])*": 0.74}, "change_in_solids": {"NbSi2(s)": 0.095}}, {"dose": "H2", "gases_given_off_less_taken_up": {"C2H2(g)": 0.55, "H2(g)": -0.41, "CH3(g)": 0.011}, "left_after_its_purge": {"Si*": 16, "CCC*": 3.5, "Nb(cyclo[CCHCHCHCH])*": 0.66}, "change_in_solids": {"NbSi2(s)": 0.081}}]}, "simulated_window_up_to_400_°C": {"rev-vdW-DF2": "none", "r²SCAN+rVV10": "none", "optB88-vdW": "none", "RPBE": "none", "agreement": "No functional has one.", "rev-vdW-DF2, if every adsorbate crowds every other": "none"}}